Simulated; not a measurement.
{"pair": "Ag–Sb", "atomic_numbers": [47, 51], "series": ["Short-range repulsion between Ag and another atom", "Short-range repulsion between Sb and another atom"], "about": "The energy of two neutral atoms as they're pushed together, over that of the separate atoms in the same method. It sets how an ion scatters and slows in plasma etching, sputtering and implantation. Each value is that of the lowest electronic state found with the nuclei at rest. A real collision can be too fast to stay in that state, and can eject electrons, and in a solid the neighbours change the last few eV.", "method": "All-electron calculations in PySCF, spin-unrestricted, with scalar relativity (spin-free X2C), Gaussian nuclei, density fitting and no spin–orbit coupling. The basis is Dyall's uncontracted all-electron triple-zeta one, to which we added even-tempered diffuse functions, and d and f functions in its gaps. It has no counterpoise correction. Of the functionals, r²SCAN is the main one, and only ωB97M-V has a term for dispersion.", "search": "At each distance r²SCAN searched the spins and the numbers of filled σ, π, δ and φ orbitals, in the like double-zeta basis, with real orbitals and the symmetry C2v. It moved one electron at a time, tried the neighbouring distances' configurations and orbitals, and tried opposite spins on the two atoms. The other methods ranked up to twelve of its configurations within 2 eV of its lowest, in that basis. Its own lowest few and each of theirs were then run in the triple-zeta basis, where each method gives its lowest. They all start from r²SCAN's orbitals, so they can miss a state that it puts higher or lacks, as where Hartree–Fock would part the two spins further, or slide into another of the same symmetry. No solution's stability was tested, so one may be a saddle point, and too high. For each free atom, up to eight within 2 eV were run in every method. A d-block atom was also run from every high-spin filling of its s and d orbitals, and of their hybrids. Under about 100 eV, Hartree–Fock then made a like search of its own for the pair, and gives the lower of its two results. MP2 and CCSD(T) weren't run on that search's states.", "correlated_methods": "CCSD(T) is unrestricted MP2 in the triple-zeta basis, plus the difference between CCSD(T) and MP2 in the double-zeta one, without its highest empty orbitals. For the pair it's the lowest over the configurations that are lowest in r²SCAN, ωB97M-V or MP2. A run with an amplitude over 0.6 has broken down, and isn't counted, for the pair or for an atom. CCSD(T) also needs the same Hartree–Fock determinant in both bases. So under 100 eV it isn't given where a jump in the difference between their MP2 correlation energies suggests otherwise, as at about 0.2% of points. MP2 and CCSD(T) correlate the outer 32 of the 98 electrons, and are given only at distances where a gap still lies between those and the rest. In MP2 tests of four heavy pairs that freeze shallow shells, that raised the repulsion by up to 4% at 20 to 110 eV, and by up to 16% at a few eV.", "formulas": "ZBL, Kr–C and Molière aren't calculations of this pair. They're the general screened Coulomb formulas that simulators of sputtering and implantation use, with the last two on Firsov's screening length, as in SDTrimSP's manual (Mutzke et al., report IPP 2019-02).", "numerical_checks": "A sample of 89 pairs was searched again, about twice as widely. Atoms with open d shells are the hardest to search, and there is one such atom in 39 of those pairs, and two in 14. Of the sample's 1845 distances, the second search was over 0.05 eV lower at 5 (at worst by 0.08 eV, for Mg–La at 2.2 Å, or 4% of its energy of 2.11 eV), and the first at 4 (at worst by 0.12 eV, for Br–Zr at 2 Å, or 7.1% of its energy of -1.67 eV). At 24 test geometries of 12 pairs, a much finer grid, exact integrals on the same density, and dropping fewer nearly dependent functions each moved r²SCAN's repulsion by at most 0.004 eV, and at most 0.7%.", "lab_check": "This sort of pair hasn't been checked against measurements, which we have only for pairs of noble gases. Pairs of noble gases missed our check against 26 curves of 14 pairs, which were fitted to the scattering of fast beams between 1954 and 1974, and mostly come from one review (Leonas, Sov. Phys. Usp. 15, 266 (1973)). At the middles of those curves, from 0.4 to 78 eV, r²SCAN's closest approach is off by a mean 5.4% (the mark was 5%, the signed mean is +3.7% and the worst 13%), CCSD(T)'s by 5.4% and the ZBL formula's by 9.7%. In its changes between pairs, of a mean 0.61 Å, r²SCAN is off by 21% (the mark was a third), with the right sign in 219 of the 222 over 0.1 Å.", "free_atoms_in_r²SCAN": {"Ag": {"spin": 1, "highest_filled_level_eV": -4.94}, "Sb": {"spin": 3, "highest_filled_level_eV": -5.83}}, "energies_eV": [{"distance_Å": 0.35, "r²SCAN": 9036.1, "LDA": 9009.3, "PBE0": 9030.0, "ωB97M-V": 9035.6, "Hartree–Fock": 9052.5, "ZBL": 9266.2, "Kr–C": 8593.1, "Molière": 9688.2}, {"distance_Å": 0.4, "r²SCAN": 6254.5, "LDA": 6232.8, "PBE0": 6250.4, "ωB97M-V": 6254.9, "Hartree–Fock": 6269.6, "ZBL": 6394.4, "Kr–C": 5892.0, "Molière": 6946.4}, {"distance_Å": 0.45, "r²SCAN": 4533.7, "LDA": 4515.6, "PBE0": 4530.9, "ωB97M-V": 4534.7, "Hartree–Fock": 4548.9, "ZBL": 4537.1, "Kr–C": 4148.0, "Molière": 5087.8}, {"distance_Å": 0.5, "r²SCAN": 3378.0, "LDA": 3362.2, "PBE0": 3376.3, "ωB97M-V": 3379.6, "Hartree–Fock": 3394.4, "ZBL": 3292.7, "Kr–C": 2984.7, "Molière": 3785.3}, {"distance_Å": 0.6, "r²SCAN": 1923.2, "LDA": 1909.3, "PBE0": 1921.2, "ωB97M-V": 1924.2, "Hartree–Fock": 1938.6, "ZBL": 1827.6, "Kr–C": 1628.3, "Molière": 2166.1}, {"distance_Å": 0.7, "r²SCAN": 1107.6, "LDA": 1097.5, "PBE0": 1106.9, "ωB97M-V": 1109.3, "Hartree–Fock": 1121.4, "MP2": 1107.4, "CCSD(T)": 1111.2, "ZBL": 1069.3, "Kr–C": 936.7, "Molière": 1278.3}, {"distance_Å": 0.8, "r²SCAN": 667.4, "LDA": 660.2, "PBE0": 667.3, "ωB97M-V": 669.1, "Hartree–Fock": 678.3, "MP2": 667.9, "CCSD(T)": 670.4, "ZBL": 650.6, "Kr–C": 560.0, "Molière": 770.8}, {"distance_Å": 0.9, "r²SCAN": 420.5, "LDA": 415.0, "PBE0": 420.5, "ωB97M-V": 421.7, "Hartree–Fock": 428.5, "MP2": 421.1, "CCSD(T)": 422.6, "ZBL": 408.3, "Kr–C": 344.3, "Molière": 472.3}, {"distance_Å": 1.0, "r²SCAN": 272.2, "LDA": 267.6, "PBE0": 272.2, "ωB97M-V": 273.2, "Hartree–Fock": 278.8, "MP2": 272.4, "CCSD(T)": 273.8, "ZBL": 263.0, "Kr–C": 216.1, "Molière": 293.0}, {"distance_Å": 1.1, "r²SCAN": 177.1, "LDA": 173.2, "PBE0": 177.3, "ωB97M-V": 178.0, "Hartree–Fock": 183.4, "MP2": 176.8, "CCSD(T)": 178.3, "ZBL": 173.2, "Kr–C": 137.8, "Molière": 183.7}, {"distance_Å": 1.2, "r²SCAN": 113.7, "LDA": 110.8, "PBE0": 113.9, "ωB97M-V": 114.5, "Hartree–Fock": 118.2, "MP2": 113.5, "CCSD(T)": 114.5, "ZBL": 116.4, "Kr–C": 88.91, "Molière": 116.1}, {"distance_Å": 1.3, "r²SCAN": 72.83, "LDA": 70.38, "PBE0": 73.03, "ωB97M-V": 73.44, "Hartree–Fock": 76.32, "MP2": 72.41, "CCSD(T)": 73.25, "ZBL": 79.69, "Kr–C": 57.9, "Molière": 73.86}, {"distance_Å": 1.4, "r²SCAN": 46.31, "LDA": 44.22, "PBE0": 46.61, "ωB97M-V": 47.01, "Hartree–Fock": 49.75, "MP2": 45.79, "CCSD(T)": 46.59, "ZBL": 55.47, "Kr–C": 37.99, "Molière": 47.28}, {"distance_Å": 1.5, "r²SCAN": 29.29, "LDA": 27.49, "PBE0": 29.62, "ωB97M-V": 29.93, "Hartree–Fock": 32.49, "MP2": 28.78, "CCSD(T)": 29.51, "ZBL": 39.2, "Kr–C": 25.07, "Molière": 30.43}, {"distance_Å": 1.6, "r²SCAN": 18.27, "LDA": 16.68, "PBE0": 18.62, "ωB97M-V": 18.86, "Hartree–Fock": 21.28, "MP2": 17.82, "CCSD(T)": 18.47, "ZBL": 28.08, "Kr–C": 16.64, "Molière": 19.66}, {"distance_Å": 1.8, "r²SCAN": 6.394, "LDA": 5.109, "PBE0": 6.726, "ωB97M-V": 6.862, "Hartree–Fock": 9.072, "MP2": 6.104, "CCSD(T)": 6.593, "ZBL": 14.94, "Kr–C": 7.414, "Molière": 8.308}, {"distance_Å": 2.0, "r²SCAN": 1.3, "LDA": 0.239, "PBE0": 1.589, "ωB97M-V": 1.646, "Hartree–Fock": 3.625, "MP2": 1.193, "CCSD(T)": 1.507, "ZBL": 8.266, "Kr–C": 3.347, "Molière": 3.554}, {"distance_Å": 2.2, "r²SCAN": -0.817, "LDA": -1.699, "PBE0": -0.58, "ωB97M-V": -0.579, "Hartree–Fock": 1.151, "MP2": -0.765, "CCSD(T)": -0.605, "ZBL": 4.712, "Kr–C": 1.527, "Molière": 1.536}, {"distance_Å": 2.4, "r²SCAN": -1.586, "LDA": -2.325, "PBE0": -1.398, "ωB97M-V": -1.431, "Hartree–Fock": 0.067, "MP2": -1.414, "CCSD(T)": -1.374, "ZBL": 2.748, "Kr–C": 0.703, "Molière": 0.669}], "closest_approach": {"about": "The turning point of a head-on collision with that energy in the centre-of-mass frame, by interpolating each method's energies.", "values": [{"energy_eV": 1, "distance_Å": {"r²SCAN": 2.02, "LDA": 1.953, "PBE0": 2.039, "ωB97M-V": 2.042, "Hartree–Fock": 2.217, "MP2": 2.013, "CCSD(T)": 2.034, "ZBL": 2.792, "Kr–C": 2.309, "Molière": 2.303}, "formulas'_errors_in_%_of_r²SCAN's_distance": {"ZBL": 38.2, "Kr–C": 14.3, "Molière": 14.0}, "of_the_methods_but_Hartree–Fock": {"spread_in_%_of_r²SCAN's_distance": 4.4, "against_ZBL": "all stop the atoms closer together"}}, {"energy_eV": 3, "distance_Å": {"r²SCAN": 1.912, "LDA": 1.866, "PBE0": 1.926, "ωB97M-V": 1.929, "Hartree–Fock": 2.038, "MP2": 1.904, "CCSD(T)": 1.921, "ZBL": 2.367, "Kr–C": 2.028, "Molière": 2.04}, "formulas'_errors_in_%_of_r²SCAN's_distance": {"ZBL": 23.8, "Kr–C": 6.0, "Molière": 6.7}, "of_the_methods_but_Hartree–Fock": {"spread_in_%_of_r²SCAN's_distance": 3.3, "against_ZBL": "all stop the atoms closer together"}}, {"energy_eV": 10, "distance_Å": {"r²SCAN": 1.719, "LDA": 1.694, "PBE0": 1.726, "ωB97M-V": 1.729, "Hartree–Fock": 1.778, "MP2": 1.712, "CCSD(T)": 1.723, "ZBL": 1.934, "Kr–C": 1.726, "Molière": 1.757}, "formulas'_errors_in_%_of_r²SCAN's_distance": {"ZBL": 12.5, "Kr–C": 0.4, "Molière": 2.2}, "of_the_methods_but_Hartree–Fock": {"spread_in_%_of_r²SCAN's_distance": 2.1, "against_ZBL": "all stop the atoms closer together"}}, {"energy_eV": 30, "distance_Å": {"r²SCAN": 1.495, "LDA": 1.482, "PBE0": 1.497, "ωB97M-V": 1.499, "Hartree–Fock": 1.519, "MP2": 1.491, "CCSD(T)": 1.496, "ZBL": 1.58, "Kr–C": 1.457, "Molière": 1.503}, "formulas'_errors_in_%_of_r²SCAN's_distance": {"ZBL": 5.7, "Kr–C": -2.6, "Molière": 0.6}, "of_the_methods_but_Hartree–Fock": {"spread_in_%_of_r²SCAN's_distance": 1.2, "against_ZBL": "all stop the atoms closer together"}}, {"energy_eV": 100, "distance_Å": {"r²SCAN": 1.229, "LDA": 1.223, "PBE0": 1.229, "ωB97M-V": 1.231, "Hartree–Fock": 1.238, "MP2": 1.228, "CCSD(T)": 1.23, "ZBL": 1.24, "Kr–C": 1.173, "Molière": 1.233}, "formulas'_errors_in_%_of_r²SCAN's_distance": {"ZBL": 0.9, "Kr–C": -4.6, "Molière": 0.3}, "of_the_methods_but_Hartree–Fock": {"spread_in_%_of_r²SCAN's_distance": 0.6, "against_ZBL": "all stop the atoms closer together"}}, {"energy_eV": 300, "distance_Å": {"r²SCAN": 0.977, "LDA": 0.974, "PBE0": 0.977, "ωB97M-V": 0.978, "Hartree–Fock": 0.983, "MP2": 0.978, "CCSD(T)": 0.979, "ZBL": 0.969, "Kr–C": 0.929, "Molière": 0.995}, "formulas'_errors_in_%_of_r²SCAN's_distance": {"ZBL": -0.8, "Kr–C": -4.9, "Molière": 1.8}, "of_the_methods_but_Hartree–Fock": {"spread_in_%_of_r²SCAN's_distance": 0.5, "against_ZBL": "all stop the atoms farther apart"}}, {"energy_eV": 1000, "distance_Å": {"r²SCAN": 0.72, "LDA": 0.718, "PBE0": 0.719, "ωB97M-V": 0.72, "Hartree–Fock": 0.722, "MP2": 0.719, "CCSD(T)": 0.72, "ZBL": 0.713, "Kr–C": 0.688, "Molière": 0.748}, "formulas'_errors_in_%_of_r²SCAN's_distance": {"ZBL": -0.9, "Kr–C": -4.4, "Molière": 4.0}, "of_the_methods_but_Hartree–Fock": {"spread_in_%_of_r²SCAN's_distance": 0.3, "against_ZBL": "all stop the atoms farther apart"}}, {"energy_eV": 3000, "distance_Å": {"r²SCAN": 0.521, "LDA": 0.52, "PBE0": 0.52, "ωB97M-V": 0.521, "Hartree–Fock": 0.522, "ZBL": 0.515, "Kr–C": 0.4992, "Molière": 0.541}, "formulas'_errors_in_%_of_r²SCAN's_distance": {"ZBL": -1.0, "Kr–C": -4.1, "Molière": 3.9}, "of_the_methods_but_Hartree–Fock": {"spread_in_%_of_r²SCAN's_distance": 0.2, "against_ZBL": "all stop the atoms farther apart"}}]}, "momentum_transfer_cross_section": {"about": "The classical scattering integral of 1 − cos θ over the impact area, at that energy in the centre-of-mass frame, by our own quadrature. A calculated curve counts only where it's positive, so the pair's attraction is left out. The nuclear stopping is the energy that the moving atom loses to one at rest, integrated over the impact area, and so is that area times half its loss in a head-on collision. It's for the elements' mean masses, and leaves out electronic stopping.", "values": [{"energy_eV": 100, "area_Å²": {"r²SCAN": 5.39, "LDA": 5.33, "PBE0": 5.39, "ωB97M-V": 5.4, "Hartree–Fock": 5.46, "MP2": 5.37, "CCSD(T)": 5.39, "ZBL": 5.57, "Kr–C": 4.93, "Molière": 5.37}, "formulas'_errors_in_%_of_r²SCAN's_area": {"ZBL": 3.5, "Kr–C": -8.5, "Molière": -0.3}, "nuclear_stopping": {"Ag on Sb": {"energy_in_the_laboratory_eV": 189, "eV_Å²": {"r²SCAN": 506.0, "ZBL": 524.0}}, "Sb on Ag": {"energy_in_the_laboratory_eV": 213, "eV_Å²": {"r²SCAN": 571.0, "ZBL": 591.0}}}}, {"energy_eV": 300, "area_Å²": {"r²SCAN": 3.54, "LDA": 3.52, "PBE0": 3.54, "ωB97M-V": 3.55, "Hartree–Fock": 3.58, "MP2": 3.54, "CCSD(T)": 3.55, "ZBL": 3.48, "Kr–C": 3.18, "Molière": 3.59}, "formulas'_errors_in_%_of_r²SCAN's_area": {"ZBL": -1.8, "Kr–C": -10.3, "Molière": 1.4}, "nuclear_stopping": {"Ag on Sb": {"energy_in_the_laboratory_eV": 566, "eV_Å²": {"r²SCAN": 998.0, "ZBL": 980.0}}, "Sb on Ag": {"energy_in_the_laboratory_eV": 639, "eV_Å²": {"r²SCAN": 1130.0, "ZBL": 1110.0}}}}, {"energy_eV": 1000, "area_Å²": {"r²SCAN": 1.98, "LDA": 1.97, "PBE0": 1.98, "ωB97M-V": 1.99, "Hartree–Fock": 2.0, "MP2": 1.99, "CCSD(T)": 1.99, "ZBL": 1.94, "Kr–C": 1.81, "Molière": 2.12}, "formulas'_errors_in_%_of_r²SCAN's_area": {"ZBL": -2.1, "Kr–C": -9.0, "Molière": 6.7}, "nuclear_stopping": {"Ag on Sb": {"energy_in_the_laboratory_eV": 1886, "eV_Å²": {"r²SCAN": 1860.0, "ZBL": 1830.0}}, "Sb on Ag": {"energy_in_the_laboratory_eV": 2129, "eV_Å²": {"r²SCAN": 2100.0, "ZBL": 2060.0}}}}, {"energy_eV": 3000, "area_Å²": {"r²SCAN": 1.08, "LDA": 1.08, "PBE0": 1.08, "ωB97M-V": 1.08, "Hartree–Fock": 1.09, "ZBL": 1.05, "Kr–C": 0.987, "Molière": 1.17}, "formulas'_errors_in_%_of_r²SCAN's_area": {"ZBL": -2.8, "Kr–C": -9.0, "Molière": 7.9}, "nuclear_stopping": {"Ag on Sb": {"energy_in_the_laboratory_eV": 5658, "eV_Å²": {"r²SCAN": 3060.0, "ZBL": 2970.0}}, "Sb on Ag": {"energy_in_the_laboratory_eV": 6386, "eV_Å²": {"r²SCAN": 3450.0, "ZBL": 3350.0}}}}]}, "electronic_states": {"about": "In r²SCAN. The screening is the energy as a share of the bare nuclei's repulsion. The spin is the excess of electrons with one spin over those with the other, or 2S. Where S² is well over S(S + 1), the determinant mixes several spin states, and its spin needn't be the true ground state's. Other methods' spins are given where their lowest configuration's differs. A dipole is positive if the second atom's end is. The next configuration's energy is over the lowest's, and is given only where one that was run lies within 1 eV. It has to differ in its numbers of σ, π, δ or φ electrons, or of doubly filled orbitals.", "values": [{"distance_Å": 0.35, "screening": 0.0916, "electrons": "36 σ, 38 π, 20 δ, 4 φ", "spin": 2, "S²": 2.02, "highest_filled_level_eV": -4.04, "dipole_D": -1.7, "starts_tried": 16}, {"distance_Å": 0.4, "screening": 0.0725, "electrons": "36 σ, 38 π, 20 δ, 4 φ", "spin": 2, "S²": 2.02, "highest_filled_level_eV": -4.85, "dipole_D": -1.92, "starts_tried": 13}, {"distance_Å": 0.45, "screening": 0.0591, "electrons": "36 σ, 38 π, 20 δ, 4 φ", "spin": 2, "S²": 2.01, "highest_filled_level_eV": -5.23, "dipole_D": -2.22, "starts_tried": 24}, {"distance_Å": 0.5, "screening": 0.0489, "electrons": "36 σ, 40 π, 20 δ, 2 φ", "spin": 0, "S²": 1.0, "highest_filled_level_eV": -6.14, "dipole_D": -2.77, "spin_in_other_methods": {"LDA": 2, "PBE0": 2, "ωB97M-V": 2, "Hartree–Fock": 2}, "next_configuration_eV": 0.81, "starts_tried": 28}, {"distance_Å": 0.6, "screening": 0.0334, "electrons": "38 σ, 40 π, 20 δ", "spin": 0, "S²": 0.0, "highest_filled_level_eV": -4.58, "dipole_D": 1.45, "next_configuration_eV": 0.99, "starts_tried": 20}, {"distance_Å": 0.7, "screening": 0.0225, "electrons": "38 σ, 44 π, 16 δ", "spin": 0, "S²": 0.0, "highest_filled_level_eV": -4.02, "dipole_D": 1.09, "spin_in_other_methods": {"Hartree–Fock": 2}, "starts_tried": 18}, {"distance_Å": 0.8, "screening": 0.0155, "electrons": "38 σ, 44 π, 16 δ", "spin": 0, "S²": 0.0, "highest_filled_level_eV": -6.22, "dipole_D": 1.69, "starts_tried": 7}, {"distance_Å": 0.9, "screening": 0.011, "electrons": "38 σ, 44 π, 16 δ", "spin": 0, "S²": 0.0, "highest_filled_level_eV": -6.27, "dipole_D": 1.75, "starts_tried": 6}, {"distance_Å": 1.0, "screening": 0.00789, "electrons": "38 σ, 44 π, 16 δ", "spin": 0, "S²": 0.0, "highest_filled_level_eV": -6.77, "dipole_D": 0.9, "starts_tried": 6}, {"distance_Å": 1.1, "screening": 0.00565, "electrons": "38 σ, 44 π, 16 δ", "spin": 0, "S²": 0.0, "highest_filled_level_eV": -5.71, "dipole_D": -0.88, "next_configuration_eV": 0.75, "starts_tried": 9}, {"distance_Å": 1.2, "screening": 0.00395, "electrons": "39 σ, 43 π, 16 δ", "spin": 2, "S²": 2.01, "highest_filled_level_eV": -5.21, "dipole_D": 0.43, "next_configuration_eV": 0.47, "starts_tried": 11}, {"distance_Å": 1.3, "screening": 0.00274, "electrons": "39 σ, 43 π, 16 δ", "spin": 2, "S²": 2.01, "highest_filled_level_eV": -4.87, "dipole_D": -0.06, "next_configuration_eV": 0.05, "starts_tried": 12}, {"distance_Å": 1.4, "screening": 0.00188, "electrons": "40 σ, 42 π, 16 δ", "spin": 2, "S²": 2.01, "highest_filled_level_eV": -5.2, "dipole_D": 0.03, "next_configuration_eV": 0.5, "starts_tried": 11}, {"distance_Å": 1.5, "screening": 0.00127, "electrons": "40 σ, 42 π, 16 δ", "spin": 2, "S²": 2.01, "highest_filled_level_eV": -5.38, "dipole_D": -0.47, "next_configuration_eV": 0.88, "starts_tried": 11}, {"distance_Å": 1.6, "screening": 0.000847, "electrons": "40 σ, 42 π, 16 δ", "spin": 2, "S²": 2.01, "highest_filled_level_eV": -5.51, "dipole_D": -0.88, "starts_tried": 13}, {"distance_Å": 1.8, "screening": 0.000333, "electrons": "40 σ, 42 π, 16 δ", "spin": 2, "S²": 2.01, "highest_filled_level_eV": -5.4, "dipole_D": -1.48, "starts_tried": 14}, {"distance_Å": 2.0, "screening": 7.53e-05, "electrons": "40 σ, 42 π, 16 δ", "spin": 2, "S²": 2.01, "highest_filled_level_eV": -5.32, "dipole_D": -1.84, "starts_tried": 15}, {"distance_Å": 2.2, "screening": -5.21e-05, "electrons": "40 σ, 42 π, 16 δ", "spin": 2, "S²": 2.01, "highest_filled_level_eV": -5.3, "dipole_D": -2.03, "starts_tried": 15}, {"distance_Å": 2.4, "screening": -0.00011, "electrons": "40 σ, 42 π, 16 δ", "spin": 2, "S²": 2.01, "highest_filled_level_eV": -5.32, "dipole_D": -2.1, "starts_tried": 15}]}, "convergence_with_the_basis": [{"distance_Å": 0.5, "r²SCAN_eV": {"double_zeta": 3410.9, "triple_zeta": 3378.0, "quadruple_zeta": 3356.8}, "triple_over_quadruple_in_%": 0.6}, {"distance_Å": 1.0, "r²SCAN_eV": {"double_zeta": 277.0, "triple_zeta": 272.2, "quadruple_zeta": 271.1}, "triple_over_quadruple_in_%": 0.4}, {"distance_Å": 1.5, "r²SCAN_eV": {"double_zeta": 29.77, "triple_zeta": 29.29, "quadruple_zeta": 29.15}, "triple_over_quadruple_in_%": 0.5}, {"distance_Å": 2.0, "r²SCAN_eV": {"double_zeta": 1.42, "triple_zeta": 1.3, "quadruple_zeta": 1.265}, "triple_over_quadruple_in_%": 2.8}], "against_VASP": {"about": "How close VASP's PAW files can come. These are other runs than those above: r²SCAN without spin and with Fermi smearing of 0.3 eV, for the pair and its atoms, so that both codes treat spin and occupations alike. The values are free energies. VASP had its PBE-made files, a cubic box of 11 Å and the stated cutoff. Its error is against PySCF with all electrons, and includes those of its frozen cores, its overlapping spheres, its cutoff and its box, and that of PySCF's basis. The box's reached 3.5% in tests with Cs, at 3 eV. VASP's error is given as a percentage only where the all-electron repulsion is over 3 eV. A null is a run that didn't converge or finish, as VASP's may not where its spheres overlap far.", "values": [{"distance_Å": 1.1, "all_electrons_eV": 176.3, "VASP_eV": {"Ag and Sb at 400 eV": 49.02, "Ag_pv and Sb at 400 eV": 78.47, "Ag_sv_GW and Sb_sv_GW at 900 eV": 174.5}, "error_in_%": {"Ag and Sb at 400 eV": -72.2, "Ag_pv and Sb at 400 eV": -55.5, "Ag_sv_GW and Sb_sv_GW at 900 eV": -1.0}}, {"distance_Å": 1.2, "all_electrons_eV": 112.8, "VASP_eV": {"Ag and Sb at 400 eV": 39.8, "Ag_pv and Sb at 400 eV": 61.84, "Ag_sv_GW and Sb_sv_GW at 900 eV": 110.6}, "error_in_%": {"Ag and Sb at 400 eV": -64.7, "Ag_pv and Sb at 400 eV": -45.2, "Ag_sv_GW and Sb_sv_GW at 900 eV": -1.9}}, {"distance_Å": 1.3, "all_electrons_eV": 71.83, "VASP_eV": {"Ag and Sb at 400 eV": 32.6, "Ag_pv and Sb at 400 eV": 48.0, "Ag_sv_GW and Sb_sv_GW at 900 eV": 71.44}, "error_in_%": {"Ag and Sb at 400 eV": -54.6, "Ag_pv and Sb at 400 eV": -33.2, "Ag_sv_GW and Sb_sv_GW at 900 eV": -0.5}}, {"distance_Å": 1.4, "all_electrons_eV": 45.56, "VASP_eV": {"Ag and Sb at 400 eV": 26.02, "Ag_pv and Sb at 400 eV": 35.76, "Ag_sv_GW and Sb_sv_GW at 900 eV": 45.8}, "error_in_%": {"Ag and Sb at 400 eV": -42.9, "Ag_pv and Sb at 400 eV": -21.5, "Ag_sv_GW and Sb_sv_GW at 900 eV": 0.5}}, {"distance_Å": 1.5, "all_electrons_eV": 28.62, "VASP_eV": {"Ag and Sb at 400 eV": 19.63, "Ag_pv and Sb at 400 eV": 25.14, "Ag_sv_GW and Sb_sv_GW at 900 eV": 28.78}, "error_in_%": {"Ag and Sb at 400 eV": -31.4, "Ag_pv and Sb at 400 eV": -12.2, "Ag_sv_GW and Sb_sv_GW at 900 eV": 0.6}}, {"distance_Å": 1.6, "all_electrons_eV": 17.63, "VASP_eV": {"Ag and Sb at 400 eV": 13.75, "Ag_pv and Sb at 400 eV": 16.56, "Ag_sv_GW and Sb_sv_GW at 900 eV": 17.66}, "error_in_%": {"Ag and Sb at 400 eV": -22.0, "Ag_pv and Sb at 400 eV": -6.1, "Ag_sv_GW and Sb_sv_GW at 900 eV": 0.1}}, {"distance_Å": 1.8, "all_electrons_eV": 5.775, "VASP_eV": {"Ag and Sb at 400 eV": 5.096, "Ag_pv and Sb at 400 eV": 5.629, "Ag_sv_GW and Sb_sv_GW at 900 eV": 5.734}, "error_in_%": {"Ag and Sb at 400 eV": -11.8, "Ag_pv and Sb at 400 eV": -2.5, "Ag_sv_GW and Sb_sv_GW at 900 eV": -0.7}}, {"distance_Å": 2.0, "all_electrons_eV": 0.716, "VASP_eV": {"Ag and Sb at 400 eV": 0.551, "Ag_pv and Sb at 400 eV": 0.633, "Ag_sv_GW and Sb_sv_GW at 900 eV": 0.683}}, {"distance_Å": 2.2, "all_electrons_eV": -1.354, "VASP_eV": {"Ag and Sb at 400 eV": -1.415, "Ag_pv and Sb at 400 eV": -1.393, "Ag_sv_GW and Sb_sv_GW at 900 eV": -1.373}}, {"distance_Å": 2.4, "all_electrons_eV": -2.073, "VASP_eV": {"Ag and Sb at 400 eV": -2.097, "Ag_pv and Sb at 400 eV": -2.086, "Ag_sv_GW and Sb_sv_GW at 900 eV": -2.082}}]}, "run_times": ["a free atom's levels in PySCF, in r²SCAN and then Hartree–Fock, to choose its frozen core, 2 runs (1 atoms): 4 to 17 s each on 16 vCPUs (AMD EPYC).", "all-electron runs of a free atom in PySCF: a search of its configurations in r²SCAN, and then LDA, PBE0, ωB97M-V, Hartree–Fock, MP2 and CCSD(T), 2 runs (1 atoms): 75 to 137 s each on 16 vCPUs (AMD EPYC).", "all-electron runs of the pair at each distance in PySCF: a search of its configurations in r²SCAN, and then LDA, PBE0, ωB97M-V, Hartree–Fock, MP2 and CCSD(T) (2 atoms): 3,151 s on 32 vCPUs (AMD EPYC).", "a search of the pair's configurations, in all-electron Hartree–Fock in PySCF (2 atoms): 1,488 s on 16 vCPUs (AMD EPYC).", "all-electron runs of a free atom in PySCF, from each high-spin filling of its s and d orbitals: r²SCAN, LDA, PBE0, ωB97M-V, Hartree–Fock, MP2 and CCSD(T) (1 atoms): 29 s on 16 vCPUs (AMD EPYC).", "all-electron r²SCAN single points without spin in PySCF, of the pair and its atoms (2 atoms): 185 s on 16 vCPUs (AMD EPYC)."]}